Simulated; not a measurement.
{"formula": "Sr5Nb4O15", "space_group": "P-3c1", "property": "relaxed structure and ground state", "method": {"name": "r²SCAN+D3", "program": "dft", "in_general": "The crystal is relaxed with density functional theory in a plane-wave PAW code, using r²SCAN+D3, with spin. That is r²SCAN, a meta-GGA functional, with the D3(BJ) correction for dispersion forces. DFT starts from a learned potential's guess (PET-MAD or PET-OMat) where that lies near the starting structure, and from the starting structure too where the guess goes far. A few collinear magnetic orders are tried wherever a moment survives, and the relaxation keeps the starting symmetry unless such an order lowers it. All this is at 0 K, for perfectly ordered crystals, without zero-point energy, spin–orbit coupling or a Hubbard U. D3 adds an attraction between pairs of atoms, whose strength goes by their elements and their numbers of neighbours. It is used with Becke–Johnson damping and without its three-body term. D4 has one, but its pair terms differ too, since they depend on charges and have other fitted numbers. In the binding between layers, chains or molecules, that difference outweighed the triples in about half of 38 crystals that we compared. For some elements the pairs' strength can change abruptly with the number of neighbours, which put steps of up to 75 meV per atom in the energies of their measured crystals as we scaled the cells. Such steps turned up with Cr, Mn, Fe, Co, Ni, Ge, Mo, Tc, Ru, Pd, In, Sn, W, Re, Tl and Pb, though seldom with some of them."}, "values": {"volume_Å3_per_atom": 13.18, "density_g_per_cm3": 5.51, "formation_energy_eV_per_atom": -3.253, "band_gap_eV": 3.43, "least_direct_gap_eV": 3.46, "magnetic_order": "none"}, "structure": {"cell": {"a": 5.656, "c": 22.835}, "sites": [["Sr", "2a", 0, 0, 0.25], ["Sr", "4d", "1/3", "2/3", 0.0302], ["Sr", "4d", "1/3", "2/3", 0.3585], ["Nb", "4c", 0, 0, 0.0902], ["Nb", "4d", "1/3", "2/3", 0.1971], ["O", "6f", 0.4566, 0, 0.25], ["O", "12g", 0.1038, 0.3334, 0.4448], ["O", "12g", 0.1196, 0.3317, 0.6537]], "relaxed_in": "r²SCAN+D3", "starting_structure": "a measured one from the Crystallography Open Database", "before_relaxation": {"space_group": "P-3c1", "cell": {"a": 5.666, "c": 22.968}, "sites": [["Sr", "2a", 0, 0, 0.25], ["Sr", "4d", "1/3", "2/3", 0.0311], ["Sr", "4d", "1/3", "2/3", 0.3578], ["Nb", "4c", 0, 0, 0.0908], ["Nb", "4d", "1/3", "2/3", 0.1972], ["O", "6f", 0.4639, 0, 0.25], ["O", "12g", 0.1096, 0.3327, 0.4443], ["O", "12g", 0.1252, 0.3339, 0.6535]]}}, "measured": ["Measured at an unlisted temperature: a = 5.666 Å and c = 22.968 Å (Teneze et al., Zeitschrift für Kristallographie - New Crystal Structures 215, 11, 2000; COD 8101224). The relaxed volume is 0.9% smaller. In the measured cell, the relaxed fractional coordinates put every atom within 0.05 Å of its measured place."], "notes_on_the_results": {"notes": ["Relaxed Sr₅Nb₄O₁₅: space group P-3c1, 48 atoms in the primitive cell, 13.18 Å³ per atom, 5.51 g/cm³", "Neighbours: Sr1 has 12 O (3 at 2.58, 6 at 2.75 and 3 at 3.07 Å) [SrO₁₂ cuboctahedron]. Sr2 has 12 O (6 at 2.54 to 2.57 and 6 at 3.23 to 3.27 Å) [distorted SrO₁₂ anticuboctahedron]. Sr3 has 12 O (6 at 2.58, 3 at 2.98 and 3 at 3.10 Å) [distorted SrO₁₂ cuboctahedron]. Nb1 has 6 O (3 at 1.85 and 3 at 2.19 Å) [NbO₆ octahedron, uneven bonds, angles 81 to 103°]. Nb2 has 6 O (3 at 1.93 and 3 at 2.05 Å) [NbO₆ octahedron, angles 87 to 96°]. O1 has 2 Nb at 2.05 Å (166° apart) and 4 Sr (1 at 2.58, 2 at 2.98 and 1 at 3.07 Å). O2 has 1 Nb at 1.85 Å and 3 Sr (1 at 2.54, 1 at 2.57 and 1 at 2.58 Å). O3 has 2 Nb at 1.93 and 2.19 Å (162° apart) and 4 Sr (2 at 2.58 to 2.75 and 2 at 3.10 to 3.27 Å). The shortest Sr–Nb distance is 3.47 Å and Sr–Sr 3.54 Å.", "Formation energy: −3.253 eV per atom, from fcc Sr (space group Fm-3m, ferromagnetic in r²SCAN+D3, unlike the real metal; the moments lower it by about 8 meV per atom), bcc Nb (space group Im-3m) and O₂ molecules.", "Magnetism: no moments survive from a start with parallel spins.", "Band gap (r²SCAN+D3): 3.43 eV, indirect, from M to Γ. The least direct gap is 3.46 eV, at Γ."]}, "run_times": {"this_calculation": ["The learned potential PET-MAD, first guess at the structure, which DFT may not use (48 atoms): 15 s on 4 vCPUs (AMD EPYC).", "r²SCAN+D3 single point, 2 runs (48 atoms): 11 s (16 k-points, spin-polarised) and 11 s (98 k-points) on 16 vCPUs (AMD EPYC).", "r²SCAN+D3 relaxation (48 atoms, 16 k-points, 7 steps): 15 s on 16 vCPUs (AMD EPYC).", "r²SCAN+D3 single point with band energies, 3 runs (48 atoms, 16 k-points): from 6 s (bands at 6 k-points) to 15 s (bands at 34 k-points) on 16 vCPUs (AMD EPYC), summing to 31 s.", "s-dftd3, D3 dispersion energies at several volumes (48 atoms): 1 s on 4 vCPUs (AMD EPYC).", "Together these used 19 vCPU-minutes."]}}